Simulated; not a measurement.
{"formula": "Ca3Pt2Au", "space_group": "P4/mmm", "property": "Bader charges", "method": {"name": "r²SCAN, with Bader's analysis of the density", "program": "our DFT code", "known_error": "In our tests on over 100 crystals, our DFT code's and VASP's mean charges of an element differed by 0.01 e in the median, and by about 0.3 e at most, in perchlorates, where our DFT code's match a calculation with all the electrons."}, "notes": ["A Bader charge is not an oxidation state: in a salt it's usually smaller, and in an alloy it also counts how the atoms share the space.", "Our own script averages the atoms' charges, and gives any maximum of the density on a bond between two like atoms of a non-metal or metalloid to those atoms.", "Electrons between the atoms, as in an electride, count as an atom's unless the density has a maximum there.", "The values leave out spin–orbit coupling."], "values": {"mean_charges_e": {"Ca": 1.38, "Pt": -1.47, "Au": -1.18}, "mean_basin_volumes_Å3": {"Ca": 12.9, "Pt": 30.1, "Au": 31.5}}, "structure": {"cell": {"a": 3.517, "c": 10.55}, "sites": [["Ca", "1a", 0, 0, 0], ["Ca", "2g", 0, 0, 0.3201], ["Pt", "2h", 0.5, 0.5, 0.1624], ["Au", "1d", 0.5, 0.5, 0.5]], "relaxed_in": "r²SCAN", "starting_structure": "a calculated one from the Alexandria database"}, "ground_state": {"method": "r²SCAN", "program": "our DFT code", "energy_above_hull_meV_per_atom": 33, "magnetic_order": "none"}, "run_times": {"this_property": ["Our DFT code, r²SCAN single point with Bader charges (6 atoms, 726 k-points): 14 s on 4 vCPUs (AMD EPYC)."]}}